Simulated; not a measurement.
{"material": "amorphous Al₈₆Hf₁₄ oxynitride with 26% N", "family": "amorphous high-κ oxides", "design": {"base": "Al", "second": "Hf", "second_percent": 14, "third": null, "third_percent": 0, "fourth": null, "fourth_percent": 0, "nitrogen": 26}, "nominal_atomic_percent": {"Al": 35.99, "Hf": 5.86, "N": 15.12, "O": 43.03}, "method": "One cell of this glass, which learned potentials quenched from the melt and DFT then relaxed. One cell's values scatter about the glass's. Springs kept the hot anions from pairing. So fast a quench leaves more disorder than a real glass has, and the composition may really crystallise or unmix. VASP then calculated the cells in r²SCAN+rVV10 at one k-point, without spin. A cell counts as relaxed if no force is over 0.15 eV/Å. A learned potential proposes how the ions follow a strain or a field, and directions in which it slides are pinned. That can leave one cell's modulus a fifth too high. The moduli are Voigt's averages, an upper bound. Neighbours are counted within 1.32 times the cation's usual distance to its three nearest anions, and their means are over the cations. The mean bond length averages each kind of bond's median. The formation energy is from the elements' crystals and molecules, whose runs had their own cutoff and k-meshes, with no correction. The electrons' responses are plain r²SCAN's. The spectrum is of independent electrons on a finer mesh, with the empty bands raised by HSE06's shift. Tauc's line is fitted where α is 30,000 to 200,000 per cm, and no gap is given where it ends well below the cells' lowest transitions. The index is at 633 nm, from ε∞ in a finite field, with that spectrum's dispersion.", "check_against_measurements": {"summary": "Against measurements on dense films and bulk glasses of oxides and oxynitrides, this method's mean error, and its root-mean-square error in a change, were: density 1% low and 5% (45 cases); Young's modulus 18% low and 21% (29 cases); index 1% high and 3% (34 cases); dielectric constant κ 3% low and 37% (76 cases); Tauc gap 13% low and 23% (31 cases, and 1 with no value). Over amorphous materials of all sorts, they were 1% high and 2% for 50 bond lengths, and 1% high and 13% for 53 coordination numbers. No formation energy or thermal conductivity was compared.", "properties": {"density": {"bar": "met", "least_change_taken_as_resolved": "12%"}, "Young's modulus": {"bar": "missed, with an error in a change of 21% (23% among films), against a bar of 11% and 64% for predicting no change", "least_change_taken_as_resolved": "26%"}, "refractive index": {"bar": "missed, with an error in a change of 4.1% among films, against a bar of 3.5% and 19% for predicting no change", "least_change_taken_as_resolved": "7%"}, "dielectric constant κ": {"bar": "missed, with an error in a change of 37% (45% among films), against a bar of 15% and 90% for predicting no change", "least_change_taken_as_resolved": "57%"}, "Tauc gap": {"bar": "missed, with an error in a change of 23%, against a bar of 9% and 39% for predicting no change", "least_change_taken_as_resolved": "26%"}, "mean bond length": {"bar": "missed, with an error in a change of 2.7% among films, against a bar of 2% and 22% for predicting no change", "least_change_taken_as_resolved": "4%"}, "mean coordination number": {"bar": "missed, with an error in a change of 13% (15% among films), against a bar of 10% and 69% for predicting no change", "least_change_taken_as_resolved": "17%"}}}, "atoms_in_the_cell": {"Al": 37, "Hf": 6, "N": 15, "O": 45}, "density_g_per_cm3": 4.312, "youngs_modulus_gpa": 170.913, "mean_coordination": 4.512, "mean_bond_length_angstrom": 1.875, "formation_energy_ev_per_atom": -2.769, "bulk_modulus_gpa": 136.306, "shear_modulus_gpa": 66.193, "failures": [], "structure_from_the_learned_potential": {"cubic_cell_side_angstrom": 10.495, "positions_angstrom": {"Al": [[8.474, 4.068, 0.325], [5.964, 2.626, 0.184], [4.378, 6.341, 7.468], [0.99, 8.688, 2.433], [7.249, 0.097, 9.818], [0.038, 3.679, 2.213], [4.41, 9.273, 6.386], [7.774, 7.655, 10.188], [3.594, 7.247, 3.839], [7.489, 9.196, 7.419], [6.356, 3.883, 6.197], [2.183, 4.044, 7.547], [6.734, 5.522, 8.183], [9.13, 1.297, 1.551], [3.562, 1.907, 9.368], [6.973, 0.682, 5.485], [1.037, 2.534, 5.049], [3.729, 3.943, 4.421], [0.164, 2.378, 9.719], [0.753, 5.396, 9.858], [9.337, 7.547, 5.569], [4.568, 1.81, 6.881], [8.319, 8.811, 2.605], [9.384, 6.341, 1.943], [4.957, 4.965, 0.039], [5.527, 0.122, 2.086], [4.85, 9.399, 9.392], [10.09, 0.567, 4.155], [8.433, 5.076, 4.341], [2.54, 8.029, 8.996], [6.447, 8.499, 4.436], [10.069, 7.762, 8.333], [3.249, 7.234, 0.946], [7.806, 2.19, 8.087], [6.169, 6.502, 2.269], [2.726, 10.175, 0.914], [10.393, 9.819, 10.069]], "Hf": [[9.804, 4.294, 7.43], [6.639, 3.063, 3.129], [2.735, 0.16, 4.343], [10.045, 0.325, 7.038], [1.077, 5.686, 4.713], [3.217, 2.564, 1.798]], "N": [[0.972, 3.793, 8.907], [0.936, 0.814, 5.678], [6.279, 9.437, 6.029], [4.728, 6.234, 1.224], [4.266, 3.209, 0.025], [9.163, 8.622, 7.016], [4.099, 8.185, 7.842], [0.91, 4.045, 6.084], [3.441, 8.837, 10.402], [2.473, 7.739, 2.488], [3.06, 5.602, 4.457], [9.978, 5.173, 3.361], [3.664, 0.405, 2.423], [9.938, 5.104, 0.682], [7.679, 7.335, 1.488]], "O": [[9.937, 7.969, 2.352], [4.682, 3.556, 2.942], [0.529, 7.469, 5.183], [6.173, 1.729, 1.636], [0.974, 10.01, 3.578], [3.28, 2.657, 7.794], [8.972, 3.083, 9.424], [4.515, 0.578, 8.588], [9.355, 2.303, 7.101], [8.724, 0.4, 5.37], [8.148, 7.948, 4.292], [10.458, 6.077, 8.35], [5.414, 7.265, 3.752], [1.803, 3.828, 2.016], [9.039, 0.045, 2.778], [2.848, 5.615, 7.419], [7.115, 5.189, 3.091], [2.111, 6.566, 10.1], [4.722, 3.368, 5.782], [7.562, 3.645, 4.942], [6.765, 1.777, 9.47], [5.152, 5.594, 8.922], [3.937, 0.469, 5.988], [8.392, 2.949, 1.854], [0.99, 9.713, 0.94], [2.547, 1.283, 0.134], [9.38, 8.352, 9.865], [7.88, 6.352, 9.072], [6.254, 1.401, 4.104], [6.698, 4.248, 0.277], [6.425, 1.894, 6.777], [5.816, 10.127, 0.35], [6.597, 9.507, 2.972], [8.035, 0.289, 8.094], [10.401, 2.322, 3.657], [8.975, 5.774, 5.922], [2.662, 2.445, 4.238], [8.752, 0.167, 0.243], [5.907, 5.719, 6.587], [7.445, 3.999, 7.66], [6.758, 8.846, 9.069], [0.057, 2.173, 0.978], [0.189, 0.75, 8.993], [3.544, 8.777, 4.894], [1.0, 8.788, 8.606]]}}, "structure_relaxed_by_dft": {"cubic_cell_side_angstrom": 10.492, "positions_angstrom": {"Al": [[8.475, 4.045, 0.327], [5.956, 2.638, 0.172], [4.376, 6.349, 7.459], [0.982, 8.687, 2.436], [7.243, 0.107, 9.818], [0.044, 3.68, 2.208], [4.406, 9.283, 6.389], [7.753, 7.66, 10.187], [3.592, 7.247, 3.838], [7.483, 9.194, 7.418], [6.363, 3.875, 6.185], [2.185, 4.051, 7.546], [6.741, 5.53, 8.161], [9.138, 1.289, 1.571], [3.549, 1.92, 9.356], [6.982, 0.685, 5.48], [1.036, 2.526, 5.043], [3.728, 3.934, 4.415], [0.177, 2.367, 9.722], [0.762, 5.381, 9.868], [9.331, 7.543, 5.571], [4.577, 1.805, 6.883], [8.316, 8.805, 2.601], [9.375, 6.33, 1.941], [4.962, 4.979, 0.033], [5.521, 0.13, 2.085], [4.841, 9.405, 9.384], [10.085, 0.561, 4.165], [8.441, 5.057, 4.346], [2.533, 8.02, 8.979], [6.443, 8.497, 4.435], [10.036, 7.738, 8.354], [3.248, 7.244, 0.939], [7.818, 2.186, 8.084], [6.168, 6.496, 2.278], [2.717, 10.17, 0.913], [10.384, 9.813, 10.072]], "Hf": [[9.79, 4.284, 7.441], [6.634, 3.07, 3.117], [2.725, 0.151, 4.345], [10.06, 0.301, 7.048], [1.074, 5.684, 4.731], [3.228, 2.559, 1.795]], "N": [[0.999, 3.78, 8.922], [0.942, 0.809, 5.676], [6.276, 9.443, 6.026], [4.728, 6.244, 1.227], [4.258, 3.229, 0.006], [9.154, 8.607, 7.023], [4.097, 8.191, 7.84], [0.912, 4.032, 6.093], [3.43, 8.839, 10.387], [2.49, 7.769, 2.487], [3.053, 5.598, 4.447], [9.985, 5.162, 3.364], [3.651, 0.413, 2.419], [9.932, 5.087, 0.689], [7.673, 7.327, 1.488]], "O": [[9.933, 7.952, 2.359], [4.677, 3.565, 2.936], [0.534, 7.473, 5.196], [6.131, 1.745, 1.628], [0.963, 10.005, 3.58], [3.295, 2.673, 7.78], [8.984, 3.082, 9.41], [4.514, 0.591, 8.577], [9.369, 2.292, 7.106], [8.73, 0.396, 5.381], [8.148, 7.954, 4.296], [10.455, 6.057, 8.365], [5.415, 7.25, 3.766], [1.807, 3.818, 2.012], [9.029, 0.035, 2.791], [2.842, 5.626, 7.421], [7.12, 5.184, 3.099], [2.11, 6.561, 10.101], [4.733, 3.356, 5.762], [7.576, 3.624, 4.936], [6.767, 1.789, 9.462], [5.163, 5.604, 8.912], [3.936, 0.477, 5.978], [8.373, 2.93, 1.846], [0.979, 9.716, 0.947], [2.546, 1.288, 0.132], [9.359, 8.36, 9.878], [7.887, 6.4, 9.017], [6.273, 1.398, 4.091], [6.704, 4.257, 0.273], [6.436, 1.897, 6.771], [5.812, 10.129, 0.351], [6.586, 9.499, 2.965], [8.04, 0.287, 8.094], [10.398, 2.316, 3.649], [8.976, 5.764, 5.927], [2.66, 2.439, 4.23], [8.748, 0.18, 0.249], [5.902, 5.712, 6.573], [7.453, 4.0, 7.651], [6.741, 8.859, 9.063], [0.05, 2.181, 0.982], [0.192, 0.744, 8.997], [3.547, 8.774, 4.898], [0.977, 8.778, 8.611]]}}, "run_times": ["melt and quench on the learned potential PET-MAD-S 1.6 (with VASP's single points, to correct its pressure), 6 runs (98 to 103 atoms): 4,497 to 4,785 s each on 4 vCPUs (AMD EPYC).", "r²SCAN+rVV10 relaxation in VASP, 6 runs (98 to 103 atoms): 131 to 346 s each on 16 vCPUs (AMD EPYC, Intel Xeon).", "r²SCAN response to a field in VASP, 4 runs (98 to 100 atoms): 561 to 904 s each on 16 vCPUs (AMD EPYC, Intel Xeon).", "r²SCAN+rVV10 force constants in VASP, 4 runs (98 to 100 atoms): 369 to 542 s each on 16 vCPUs (AMD EPYC, Intel Xeon).", "r²SCAN+rVV10 elastic constants in VASP, 6 runs (98 to 103 atoms): 464 to 977 s each on 16 vCPUs (AMD EPYC, Intel Xeon).", "HSE06 levels in VASP, 4 runs (98 to 100 atoms): 99 to 140 s each on 16 vCPUs (AMD EPYC, Intel Xeon).", "r²SCAN optical spectrum in VASP, 4 runs (98 to 100 atoms): 264 to 333 s each on 16 vCPUs (Intel Xeon)."]}